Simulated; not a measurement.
{"formula": "RuIrZn", "space_group": "I4mm", "property": "electric field gradients and quadrupole couplings", "method": {"name": "r²SCAN", "program": "dft", "known_error": "These runs use's own PAW data, which differ from the ground state's."}, "notes": ["The gradients are for atoms at rest. Vzz is the tensor's principal value of largest size. A coupling is the size of eQVzz/h, for the isotope's tabulated quadrupole moment Q (Stone, IAEA, INDC(NDS)-0833, 2021).", "Spin–orbit coupling is left out, which can move the gradients at and beside Ir. In our tests it moved some heavy elements' by next to nothing, and Bi's in Bi₂Se₃ by over half."], "caution": "Some of these results are doubtful; see the notes after them.", "values": {"sites": {"Ru": {"Vzz_1e21_V_per_m2": -2.39, "asymmetry": 0.0, "isotope": "101Ru", "quadrupole_coupling_size_MHz": 26.6, "highest_NQR_line_MHz": 7.97}, "Ir": {"Vzz_1e21_V_per_m2": 0.84, "asymmetry": 0.0, "Vzz_axis": "along c", "isotope": "191Ir", "quadrupole_coupling_size_MHz": 16.5, "highest_NQR_line_MHz": 8.25}, "Zn": {"Vzz_1e21_V_per_m2": -4.05, "asymmetry": 0.0, "isotope": "67Zn", "quadrupole_coupling_size_MHz": 12.0, "highest_NQR_line_MHz": 3.59}}}, "structure": {"cell": {"a": 2.72, "c": 11.268}, "sites": [["Ru", "2a", 0, 0, 0], ["Ir", "2a", 0, 0, 0.3459], ["Zn", "2a", 0, 0, 0.6726]], "relaxed_in": "r²SCAN", "starting_structure": "a calculated one from the Alexandria database"}, "ground_state": {"method": "r²SCAN", "program": "dft", "energy_above_hull_meV_per_atom": 88, "magnetic_order": "none"}, "notes_on_the_results": {"notes": ["By Löwdin's projections in the DFT code, Ir's d orbitals hold 8.00 electrons, and dxy + dx²−y² − (dxz + dyz)/2 − dz² is −0.16, with z along the axis of Vzz. These counts move charge from anions to cations, so they compare only between sites with like neighbours, and to about 0.03 electron. A positive imbalance makes Vzz more positive, but uneven p orbitals, which aren't counted, often outweigh it.", "The gradient at Ir is less sure than the known error says.", "At Ru and Zn, a coarser mesh of k-points may change the gradient by up to a quarter, or by 0.04 × 10²¹ V/m² where it is small."]}, "run_times": {"this_property": ["r²SCAN single point with electric field gradients (3 atoms, 24,696 k-points): 65 s on 4 vCPUs (Intel Xeon).", "r²SCAN single point with electric field gradients on a coarser k-mesh as a check (3 atoms, 9,000 k-points): 29 s on 4 vCPUs (Intel Xeon).", "r²SCAN single point (3 atoms, 5,400 k-points): 20 s on 4 vCPUs (AMD EPYC).", "Together these used 7.6 vCPU-minutes."]}}